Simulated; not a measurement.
{"formula": "CsRb2CdCl5", "space_group": "I4/mcm", "property": "spin–orbit splittings at the band edges", "method": {"name": "r²SCAN with spin–orbit coupling", "program": "dft", "known_error": "In our tests on 11 semiconductors with no atom heavier than tellurium, r²SCAN's split-off energies were typically 5% under the measured ones (in Carrier and Wei, arXiv:cond-mat/0403409), while its gaps are usually too narrow, and its spin splittings have had only one test against measurement (Sakano et al., arXiv:1205.3005)."}, "notes": ["The bands, and so the gap, were made self-consistent with spin–orbit coupling, with no atom moved.", "The crystal has an inversion, which with time reversal keeps every level twofold, so no band's spins are split.", "Coordinates of k are in the reciprocal axes of the conventional cell.", "The remaining notes are on the crystal's structure and ground state.", "The gap of a halide in r²SCAN+rVV10 is typically 25 to 35% too narrow, by our tests."], "values": {"r²SCAN_gap_without_the_coupling_eV": 4.04, "r²SCAN_gap_with_the_coupling_eV": 4.03, "valence_top_at": "zone-boundary point k = (0, 0, 1)", "conduction_bottom_at": "Γ", "valence_spin_splitting_meV": 0, "valence_spin_splitting_coefficient_α_eV_Å": 0, "conduction_spin_splitting_meV": 0, "conduction_spin_splitting_coefficient_α_eV_Å": 0}, "structure": {"cell": {"a": 8.742, "c": 14.898}, "sites": [["Cs", "4a", 0, 0, 0.25], ["Rb", "8h", 0.1569, 0.6569, 0], ["Cd", "4b", 0, 0.5, 0.25], ["Cl", "4c", 0, 0, 0], ["Cl", "16l", 0.1534, 0.6534, 0.3546]], "relaxed_in": "r²SCAN+rVV10", "starting_structure": "a calculated one from the Alexandria database"}, "ground_state": {"method": "r²SCAN+rVV10", "program": "dft", "energy_above_hull_meV_per_atom": 28, "magnetic_order": "none"}, "notes_on_the_results": {"notes": ["Without the coupling, the valence edge at the zone-boundary point k = (0, 0, 1) has three levels within 117 meV. With it, the second pair of levels there lies 92 meV lower than the first, and the third 148 meV lower. The closest fit to one threefold level has a split-off energy of 69 meV. That doesn't count as a value, since without the coupling another level lies only 117 meV beyond them, and may be among those pairs.", "Without the coupling, the conduction edge isn't a threefold level that lies clear of the other bands, so it gets no split-off energy."]}, "run_times": {"this_property": ["r²SCAN single point, 2 runs (18 atoms): 21 s (16 k-points) and 35 s (75 k-points) on 4 vCPUs (Intel Xeon).", "r²SCAN single point with band energies (18 atoms, 16 k-points, bands at 37 k-points): 25 s on 16 vCPUs (Intel Xeon).", "r²SCAN single point with band energies (18 atoms, 16 k-points, bands at 13 k-points): 31 s on 4 vCPUs (Intel Xeon).", "r²SCAN+SOC single point with band energies (18 atoms, 16 k-points, with a search for the band edges over many further k-points): 29 s on 16 vCPUs (Intel Xeon).", "Together these used 20 vCPU-minutes."]}}